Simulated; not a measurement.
{"formula": "LaCuGa5", "space_group": "P4/mmm", "property": "relaxed structure and formation energy", "method": {"name": "r²SCAN", "program": "dft", "known_error": "On alloys and other crystals with few anions or none in our tests, it missed measured formation enthalpies by 0.05 eV per atom and volumes by 1.5% on average. Its competing phases and elements may have used any of our builds. Put on one zero, their energies agreed within 0.13 meV per atom in nine of ten, but about one magnetic run in fifty ended in another state."}, "notes": ["A learned potential took the relaxation's first steps, and DFT finished it. No distortion of lower symmetry was looked for, except any that an order of spins or orbitals brings, so the crystal may be unstable against one.", "The hull is built from a list of measured and predicted phases of these elements, in the same method. Most of those were relaxed by a learned potential and then loosely by DFT, which in a few left the potential's cell as it was.", "In our tests the cohesive energies of 22 transition metals missed by 0.4 eV per atom on average, and a compound carries its elements' errors in proportion.", "The states at the Fermi level are averaged over about 0.1 eV.", "A label such as Ga1 counts that element's sites, in the structure's order.", "The formation energy is relative to double hcp La, fcc Cu and α-Ga.", "Our list of phases has no other structure of this formula, so none was compared."], "values": {"formation_energy_eV_per_atom": -0.315, "energy_above_hull_meV_per_atom": 160, "cohesive_energy_eV_per_atom": 3.46, "band_gap_eV": 0.0, "states_at_fermi_level_per_eV_per_atom": 0.38, "unenhanced_sommerfeld_coefficient_mJ_per_K2_per_mol_of_atoms": 0.9, "density_g_per_cm3": 6.74, "volume_Å3_per_atom": 19.39, "magnetic_order": "none", "dimensions_of_bonding": 3, "is_polar": false, "nearest_neighbours_Å": {"Cu–Ga": 2.57, "Ga–Ga": 2.62, "La–Ga": 3.1}, "neighbours": {"La": "12 Ga (8 at 3.10 and 4 at 3.12 Å) and 2 Cu at 3.49 Å", "Cu": "8 Ga at 2.57 Å and 2 La at 3.49 Å", "Ga1": "8 Ga at 3.10 Å and 4 La at 3.12 Å [cuboctahedron]", "Ga2": "2 Cu at 2.57 Å, 7 Ga (1 at 2.62, 2 at 3.10 and 4 at 3.12 Å) and 2 La at 3.10 Å"}, "lowest_mixture_of_other_formulas": [{"formula": "LaCuGa6", "space_group": "P4/mmm", "share_of_atoms": 0.762, "formation_energy_eV_per_atom": -0.433, "structure_is_from": "Alexandria"}, {"formula": "LaCuGa3", "space_group": "I4mm", "share_of_atoms": 0.238, "formation_energy_eV_per_atom": -0.608}], "energy_above_that_mixture_meV_per_atom": 160}, "structure": {"cell": {"a": 4.409, "c": 6.98}, "sites": [["La", "1a", 0, 0, 0], ["Cu", "1b", 0, 0, 0.5], ["Ga", "1c", 0.5, 0.5, 0], ["Ga", "4i", 0, 0.5, 0.3121]], "relaxed_in": "r²SCAN", "before_relaxation": {"source": "a calculated one from the Alexandria database", "space_group": "P4/mmm", "cell": {"a": 4.448, "c": 7.041}, "sites": [["La", "1a", 0, 0, 0], ["Cu", "1b", 0, 0, 0.5], ["Ga", "1c", 0.5, 0.5, 0], ["Ga", "4i", 0, 0.5, 0.3091]]}}, "notes_on_the_results": {"notes": ["No moments survive from a start with parallel spins."]}, "run_times": {"relaxation_and_ground_state": ["The learned potential PET-MAD, first guess at the structure, which DFT may not use (7 atoms): 17 s on 4 vCPUs (AMD EPYC).", "r²SCAN single point, 4 runs (7 atoms): from 12 s (64 k-points, spin-polarised) to 19 s (640 k-points) on 4 vCPUs (Intel Xeon), summing to 56 s.", "r²SCAN relaxation (7 atoms, 294 k-points, 5 steps): 19 s on 4 vCPUs (Intel Xeon).", "r²SCAN relaxation (7 atoms, 640 k-points, 4 steps): 5 s on 16 vCPUs (AMD EPYC).", "r²SCAN single point with band energies (7 atoms, 384 k-points, bands at 165 k-points): 28 s on 4 vCPUs (Intel Xeon).", "Together these used 9.3 vCPU-minutes."]}}